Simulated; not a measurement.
{"material": "AlN with P on 2.08% of the anion sites, stress-free", "series": ["Wurtzites with 1 P on anion sites, in a cell of 48 formula units, stress-free: the host changes", "AlN with n P on anion sites, in a cell of 48 formula units, stress-free: the number n changes"], "method": "Plane-wave PAW DFT in our DFT code, with static nuclei, in a neutral periodic cell of 48 formula units, Al48PN47. Structures were searched with the learned potential PET-MAD, which also proposed the steps, and relaxed on r²SCAN+rVV10's forces at the k-point (¼, ¼, ¼). Values in r²SCAN, PBEsol and LDA are each relaxed again in that functional, on its own lattice, and HSE06's are single points on the r²SCAN+rVV10 structures. Energies, gaps and charges are taken on four k-points that include Γ, after a search for lower electronic states, which also tries spin in the main method, and in the others if the gap is narrow. A gap is between the last filled and the first empty level there, a defect's included. The smooth cutoff is centred at 570 eV, or 510 eV in HSE06. The cell's size and c/a are free, and it keeps its hexagonal or cubic shape. Coordinations are Hoppe's effective ones, with their weighted bond lengths. PET-MAD tried each compensating vacancy or guest anion on each site in turn, separately in each stress-free phase. The layered structure is the wurtzite's own cell, relaxed with each column's mean buckling held at zero, so it needn't be a minimum. Two cells' levels are lined up by the mean electrostatic potential at their N atoms. There is no vibrational, surface or interface energy.", "known_errors": ["The checks against measurements give mean differences, for r²SCAN+rVV10 unless another method is named. Our marks were set beforehand. A value's is in brackets, and changes between compositions or stresses have to be within 50% of their size, with 80% going the right way.", "The lattice constant a, against AlScN and GaScN films: 0.8% off on 13 values (mark 1%); the changes are 31% off; 9 of 9 go the right way. This met our marks.", "The ratio c/a, against AlScN, AlBN, GaScN and ZnMgO films: 0.9% off on 20 values (mark 1.5%); the changes are 33% off; 12 of 12 go the right way. This met our marks.", "The HSE06 gap, against AlScN, AlBN, AlYN and ZnMgO films: 12% off on 13 values (mark 10%); the changes are 39% off; 7 of 8 go the right way. This missed our marks.", "The dopant's share past which rock salt is lower than wurtzite, against where it first appears in films: 33% off on 4 values (mark 25%). This missed our marks. It's 49% against 35 to 40% in AlScN, 37% against 58% in ZnMgO, and 19% against 30% in AlCrN.", "Other dopants weren't checked, nor the effects of vacancies or strain.", "VASP's r²SCAN+rVV10 differs by 1% on 7 energies (of 339 meV per formula unit on average).", "In undoped crystals, on 33 energies (of 350 meV per formula unit on average), the differences from the RPA are 3% for r²SCAN+rVV10, 5% for r²SCAN, 9% for PBEsol, 6% for LDA and 4% for HSE06.", "A doped cell's stress-free phases are searched twice, the second time harder. So a lower form may remain.", "Another quasi-random arrangement of the dopants changed 36 energies between phases by 5% on average, and 27 meV per formula unit at most."], "energy_over_the_wurtzite_phase_meV_per_formula_unit": {"layered hexagonal (held flat)": {"r²SCAN+rVV10": 243.7, "r²SCAN": 253.2, "PBEsol": 209.3, "LDA": 207.5, "HSE06": 242.5, "methods_agree_on_the_sign": "yes"}, "rock salt": {"r²SCAN+rVV10": 350.3, "r²SCAN": 391.1, "PBEsol": 253.4, "LDA": 241.6, "HSE06": 340.4, "methods_agree_on_the_sign": "yes"}, "zinc blende": {"r²SCAN+rVV10": 44.9, "r²SCAN": 45.3, "PBEsol": 41.9, "LDA": 42.3, "HSE06": 49.1, "methods_agree_on_the_sign": "yes"}}, "lowest_of_these": {"r²SCAN+rVV10": "wurtzite", "r²SCAN": "wurtzite", "PBEsol": "wurtzite", "LDA": "wurtzite", "HSE06": "wurtzite"}, "changes": {"from": "AlN, stress-free", "the layered hexagonal (held flat) phase's energy over the wurtzite phase's, in meV per formula unit": {"r²SCAN+rVV10": 26.3, "r²SCAN": 25.8, "PBEsol": 24.6, "LDA": 26.3, "HSE06": 26.6, "methods_agree_on_the_sign": "yes"}, "the rock salt phase's energy over the wurtzite phase's, in meV per formula unit": {"r²SCAN+rVV10": 49.4, "r²SCAN": 48.9, "PBEsol": 44.7, "LDA": 47.6, "HSE06": 50.0, "methods_agree_on_the_sign": "yes"}, "the zinc blende phase's energy over the wurtzite phase's, in meV per formula unit": {"r²SCAN+rVV10": -3.0, "r²SCAN": -3.0, "PBEsol": -2.6, "LDA": -2.8, "HSE06": -3.2, "methods_agree_on_the_sign": "yes"}, "the wurtzite phase's gap, in eV": {"r²SCAN+rVV10": -0.8, "r²SCAN": -0.79, "PBEsol": -0.75, "LDA": -0.83, "HSE06": -0.9, "methods_agree_on_the_sign": "yes"}, "the wurtzite phase's last filled and first empty levels, in eV": {"HSE06": [0.81, -0.09]}}, "phases": {"wurtzite": {"search": "PET-MAD relaxed 91 starts, of which 91 kept this phase, and r²SCAN+rVV10 refined 2.", "r²SCAN+rVV10": {"a_A": 3.119, "c_A": 4.999, "c_over_a": 1.603, "mean_u": 0.3816, "least_and_most_buckling_of_a_column_A": [0.41, 0.62], "volume_per_cation_site_A3": 21.06, "by_element": {"Al": {"coordination": 4.0, "bond_A": 1.895, "bader_charge_e": 2.5}, "N": {"coordination": 4.0, "bond_A": 1.893, "bader_charge_e": -2.5}, "P": {"coordination": 4.0, "bond_A": 2.193, "bader_charge_e": -2.37}}}, "r²SCAN": {"a_A": 3.123, "c_A": 5.006}, "PBEsol": {"a_A": 3.128, "c_A": 5.009}, "LDA": {"a_A": 3.104, "c_A": 4.971}, "gap_eV": {"r²SCAN+rVV10": 4.09, "r²SCAN": 4.11, "PBEsol": 3.36, "LDA": 3.59, "HSE06": 4.73}, "lowest_sites_found": [{"what": "P", "bonded_sites": ["Al", "Al", "Al", "Al"]}]}, "layered hexagonal (held flat)": {"r²SCAN+rVV10": {"a_A": 3.304, "c_A": 4.177, "c_over_a": 1.264, "mean_u": 0.5, "least_and_most_buckling_of_a_column_A": [0.0, 0.0], "volume_per_cation_site_A3": 19.74, "by_element": {"Al": {"coordination": 4.6, "bond_A": 1.949, "bader_charge_e": 2.52}, "N": {"coordination": 4.6, "bond_A": 1.947, "bader_charge_e": -2.53}, "P": {"coordination": 4.9, "bond_A": 2.199, "bader_charge_e": -2.45}}}, "r²SCAN": {"a_A": 3.307, "c_A": 4.184}, "PBEsol": {"a_A": 3.315, "c_A": 4.185}, "LDA": {"a_A": 3.29, "c_A": 4.145}, "gap_eV": {"r²SCAN+rVV10": 3.69, "r²SCAN": 3.71, "PBEsol": 3.0, "LDA": 3.23, "HSE06": 4.36}, "last_filled_and_first_empty_levels'_shifts_from_the_wurtzite_phase_eV": {"HSE06": [0.68, 0.31]}}, "rock salt": {"search": "PET-MAD relaxed 91 starts, of which 91 kept this phase, and r²SCAN+rVV10 refined 2.", "r²SCAN+rVV10": {"a_A": 4.061, "volume_per_cation_site_A3": 16.75, "by_element": {"Al": {"coordination": 5.9, "bond_A": 2.027, "bader_charge_e": 2.54}, "N": {"coordination": 5.9, "bond_A": 2.024, "bader_charge_e": -2.54}, "P": {"coordination": 6.0, "bond_A": 2.197, "bader_charge_e": -2.53}}}, "r²SCAN": {"a_A": 4.066}, "PBEsol": {"a_A": 4.072}, "LDA": {"a_A": 4.038}, "gap_eV": {"r²SCAN+rVV10": 4.51, "r²SCAN": 4.5, "PBEsol": 3.69, "LDA": 3.8, "HSE06": 5.1}, "last_filled_and_first_empty_levels'_shifts_from_the_wurtzite_phase_eV": {"HSE06": [0.43, 0.8]}, "lowest_sites_found": [{"what": "P", "bonded_sites": ["Al", "Al", "Al", "Al", "Al", "Al"]}]}, "zinc blende": {"search": "PET-MAD relaxed 91 starts, of which 91 kept this phase, and r²SCAN+rVV10 refined 2.", "r²SCAN+rVV10": {"a_A": 4.388, "volume_per_cation_site_A3": 21.12, "by_element": {"Al": {"coordination": 4.0, "bond_A": 1.897, "bader_charge_e": 2.49}, "N": {"coordination": 4.0, "bond_A": 1.895, "bader_charge_e": -2.49}, "P": {"coordination": 4.0, "bond_A": 2.189, "bader_charge_e": -2.35}}}, "r²SCAN": {"a_A": 4.393}, "PBEsol": {"a_A": 4.398}, "LDA": {"a_A": 4.364}, "gap_eV": {"r²SCAN+rVV10": 2.96, "r²SCAN": 3.0, "PBEsol": 2.29, "LDA": 2.31, "HSE06": 3.51}, "last_filled_and_first_empty_levels'_shifts_from_the_wurtzite_phase_eV": {"HSE06": [-0.13, -1.35]}, "lowest_sites_found": [{"what": "P", "bonded_sites": ["Al", "Al", "Al", "Al"]}]}}, "r²SCAN+rVV10_structure_of_the_wurtzite_phase": {"cell_A": [[9.358, 0.0, 0.0], [0.0, 10.806, 0.0], [0.0, 0.0, 9.999]], "fractional_positions": {"Al": "0.9975 0.9950 0.0003; 0.1667 0.2249 0.0106; 0.9970 0.1640 0.2522; 0.1667 0.4164 0.2445; 0.9995 0.9991 0.5011; 0.1667 0.2463 0.4925; 0.0011 0.1659 0.7496; 0.1667 0.4166 0.7153; 0.9774 0.5124 0.0106; 0.1667 0.7487 0.9999; 0.9991 0.6702 0.2523; 0.1667 0.9163 0.2505; 0.9969 0.5019 0.4925; 0.1667 0.7508 0.5016; 0.9989 0.6662 0.7494; 0.1667 0.9159 0.7508; 0.3358 0.9950 0.0003; 0.4990 0.2504 0.9996; 0.3363 0.1640 0.2522; 0.5026 0.4156 0.2524; 0.3338 0.9991 0.5011; 0.5005 0.2496 0.5016; 0.3322 0.1659 0.7496; 0.4991 0.4177 0.7494; 0.3559 0.5123 0.0106; 0.5036 0.7538 0.0005; 0.3342 0.6702 0.2523; 0.5011 0.9169 0.2513; 0.3364 0.5018 0.4925; 0.5008 0.7506 0.5011; 0.3344 0.6661 0.7494; 0.5007 0.9170 0.7501; 0.6667 0.0026 0.0005; 0.8344 0.2504 0.9996; 0.6667 0.1672 0.2503; 0.8307 0.4156 0.2524; 0.6667 0.0007 0.5008; 0.8329 0.2496 0.5016; 0.6667 0.1675 0.7513; 0.8342 0.4177 0.7494; 0.6667 0.5004 0.0001; 0.8297 0.7538 0.0006; 0.6667 0.6667 0.2510; 0.8322 0.9169 0.2514; 0.6667 0.5000 0.5015; 0.8325 0.7506 0.5011; 0.6667 0.6668 0.7502; 0.8326 0.9170 0.7501", "N": "0.9992 0.9982 0.1911; 0.1667 0.2439 0.1985; 0.9971 0.1648 0.4407; 0.1667 0.4165 0.4394; 0.9999 0.9988 0.6912; 0.1667 0.2450 0.6810; 0.9969 0.1592 0.9410; 0.9949 0.5030 0.1985; 0.1667 0.7498 0.1906; 0.9997 0.6698 0.4408; 0.1667 0.9170 0.4413; 0.9956 0.5026 0.6809; 0.1667 0.7492 0.6922; 0.9947 0.6727 0.9410; 0.1667 0.9152 0.9415; 0.3341 0.9982 0.1910; 0.4998 0.2501 0.1905; 0.3362 0.1648 0.4407; 0.5023 0.4153 0.4408; 0.3334 0.9988 0.6912; 0.4993 0.2503 0.6923; 0.3364 0.1592 0.9410; 0.5051 0.4175 0.9406; 0.3384 0.5030 0.1985; 0.5013 0.7511 0.1912; 0.3336 0.6698 0.4408; 0.5008 0.9168 0.4415; 0.3377 0.5025 0.6809; 0.5008 0.7506 0.6910; 0.3387 0.6726 0.9410; 0.5032 0.9174 0.9404; 0.6667 0.0009 0.1914; 0.8335 0.2501 0.1905; 0.6667 0.1669 0.4413; 0.8310 0.4153 0.4408; 0.6667 0.0011 0.6910; 0.8340 0.2503 0.6923; 0.6667 0.1681 0.9414; 0.8282 0.4175 0.9406; 0.6667 0.5004 0.1908; 0.8320 0.7511 0.1912; 0.6667 0.6663 0.4413; 0.8325 0.9168 0.4415; 0.6667 0.5004 0.6912; 0.8325 0.7506 0.6910; 0.6667 0.6670 0.9413; 0.8302 0.9174 0.9404", "P": "0.1666 0.4157 0.9378"}}, "run_times": ["one phase's search with PET-MAD, and its r²SCAN+rVV10 relaxations in our DFT code, 6 runs (96 atoms): 160 to 506 s each on 8 vCPUs (AMD EPYC 9755, Intel Xeon, Intel Xeon 6975P-C).", "one route's r²SCAN+rVV10 relaxations and elastic bands in our DFT code, with starts and steps from PET-MAD (96 atoms): 627 s on 8 vCPUs (AMD EPYC 9755).", "r²SCAN+rVV10 single points in our DFT code, with a search for lower electronic states and Bader charges (96 atoms): 376 s on 8 vCPUs (AMD EPYC 9755).", "the phases, bands and saddle relaxed again in r²SCAN, in our DFT code, with steps from PET-MAD (96 atoms): 295 s on 8 vCPUs (AMD EPYC 9755).", "r²SCAN single points in our DFT code, with a search for lower electronic states (96 atoms): 81 s on 8 vCPUs (AMD EPYC 9755).", "the phases, bands and saddle relaxed again in PBEsol, in our DFT code, with steps from PET-MAD (96 atoms): 223 s on 8 vCPUs (AMD EPYC 9755).", "PBEsol single points in our DFT code, with a search for lower electronic states (96 atoms): 57 s on 8 vCPUs (AMD EPYC 9755).", "the phases, bands and saddle relaxed again in LDA, in our DFT code, with steps from PET-MAD (96 atoms): 200 s on 8 vCPUs (AMD EPYC 9755).", "LDA single points in our DFT code, with a search for lower electronic states (96 atoms): 54 s on 8 vCPUs (AMD EPYC 9755).", "HSE06 single points in our DFT code, with a search for lower electronic states (96 atoms): 29 s on one H100."]}